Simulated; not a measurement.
{"formula": "Y3CuSiSe7", "space_group": "P6_3", "property": "dielectric response", "method": {"name": "r²SCAN perturbation theory, at 0 K", "program": "dft"}, "notes": ["Our six compounds of Cu had electronic permittivities 15 to 38% too high.", "The indices and the reflectance, at normal incidence, hold well below the gap and above the vibrations, and the polarisability is by Clausius and Mossotti's relation. A single permittivity is a mean over directions, and the single index and the reflectance follow from the mean electronic permittivity. The principal indices are listed lowest first, and the birefringence is their spread.", "Tensors have x along a and y in the plane of a and b, and a Born tensor is that of the atom at its site's listed position, with a row for each direction of the field. An element's sites are numbered in the structure's order.", "The listed frequencies are harmonic, at Γ and transverse, with each degenerate set given once. Stability away from Γ wasn't calculated.", "The static permittivity is for a cell that keeps its shape, so it leaves out any part from a piezoelectric strain.", "The remaining notes are on the crystal's structure and ground state.", "r²SCAN puts Cu's and Ag's filled d levels too high, so such a compound's gap is typically 0.6 to 1.1 eV too narrow, and can close."], "caution": "Some of these results are doubtful; see the notes after them.", "structure": {"cell": {"a": 10.311, "c": 6.033}, "sites": [["Y", "6c", 0.1344, 0.3565, 0], ["Cu", "2a", 0, 0, 0.4474], ["Si", "2b", "1/3", "2/3", 0.5906], ["Se", "2b", "1/3", "2/3", 0.2169], ["Se", "6c", 0.1002, 0.26, 0.4642], ["Se", "6c", 0.1013, 0.5784, 0.7429]], "relaxed_in": "r²SCAN", "starting_structure": "a calculated one from the Materials Project"}, "values": {"static_permittivity": 16.4, "electronic_permittivity": 7.97, "ionic_permittivity": 8.46, "refractive_index": 2.82, "principal_refractive_indices": [2.78, 2.845, 2.845], "birefringence": 0.064, "reflectance_below_the_gap": 0.227, "electronic_polarisability_Å3_per_formula_unit": 46.4, "static_permittivity_tensor": [[15.9, 0, 0], [0, 15.9, 0], [0, 0, 17.5]], "electronic_permittivity_tensor": [[8.09, 0, 0], [0, 8.09, 0], [0, 0, 7.73]], "born_charges_e": [{"site": "Y", "mean": 4.04, "tensor": [[3.42, -0.18, -0.33], [-0.06, 4.9, -0.51], [-0.22, -0.02, 3.78]]}, {"site": "Cu", "mean": 0.3, "tensor": [[0.3, -0.03, 0], [0.03, 0.3, 0], [0, 0, 0.29]]}, {"site": "Si", "mean": 2.67, "tensor": [[2.46, 0.21, 0], [-0.21, 2.46, 0], [0, 0, 3.1]]}, {"site": "Se1", "mean": -2.06, "tensor": [[-1.87, -0.07, 0], [0.07, -1.87, 0], [0, 0, -2.45]]}, {"site": "Se2", "mean": -2.3, "tensor": [[-2.84, -0.11, -0.08], [-0.24, -1.58, 0.19], [0.01, 0.18, -2.46]]}, {"site": "Se3", "mean": -2.04, "tensor": [[-2.41, 0.17, -0.1], [0.25, -2.08, 0.14], [-0.24, 0.11, -1.63]]}], "infrared_active_frequencies_cm-1": [45, 68, 78, 91, 102, 102, 108, 129, 133, 136, 142, 154, 164, 173, 176, 182, 187, 202, 226, 241, 402, 438], "permittivity_that_each_adds": [0.35, 0.39, 0.13, 0.02, 0.0, 0.91, 0.69, 0.22, 2.15, 0.07, 0.02, 0.19, 0.03, 0.0, 2.54, 0.05, 0.19, 0.12, 0.01, 0.01, 0.22, 0.13], "other_optical_frequencies_cm-1": [67, 71, 82, 84, 89, 94, 102, 116, 126, 127, 132, 138, 147, 154, 160, 167, 174, 190, 191, 192, 226, 240, 414, 446], "highest_polar_longitudinal_frequency_cm-1": 450}, "ground_state": {"method": "r²SCAN", "program": "dft", "energy_above_hull_meV_per_atom": 0, "magnetic_order": "none"}, "notes_on_the_results": {"notes": ["The k-mesh may be coarse for the vibrations. It wasn't refined further, since a small error in their forces would change the static permittivity by under 4%.", "Of the 8.46 that the ions add to the mean permittivity, 2.54 comes from the vibration at 176 cm⁻¹ (kinetic energy 64% Se and 33% Y), 2.15 from that at 133 cm⁻¹ (60% Y and 33% Se) and 0.91 from that at 102 cm⁻¹ (59% Se and 30% Y). The lowest vibration that adds 0.1 or more is at 45 cm⁻¹ (49% Y and 46% Se), and adds 0.35. The polar vibrations' mean frequency, weighted by what each adds and taken over inverse squares, is 112 cm⁻¹.", "The lowest optical vibration's kinetic energy is 49% Y and 46% Se, and the highest one's 84% Si and 15% Se."], "on_the_method": {"known_error": "In our tests against measurements, in r²SCAN, electronic permittivities over 5, in transition metals' compounds, were typically 16% too high (12 crystals), and static ones under 20 in those compounds were 13% off (10, mostly measured at room temperature)."}}, "run_times": {"this_property": ["r²SCAN DFPT Γ-point phonons, permittivity and Born charges with their ground state (24 atoms, 45 k-points, further k-points of its own for the field's response): 3.4 min on 16 vCPUs (AMD EPYC)."]}}